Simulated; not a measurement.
{"formula": "Hf4ZnGa3", "space_group": "Pmm2", "property": "plasma frequency and Fermi velocity", "method": {"name": "r²SCAN", "program": "The DFT code and BoltzTraP2 26.3.1", "known_error": "In our tests on 28 metals, its plasma frequencies missed the measured ones by 13% in the median and were mostly too high, most of all in the magnets Fe and FeSn, at 1.7 and 2.6 times the measured."}, "notes": ["BoltzTraP2 interpolated the bands from 637 irreducible k-points. The sums over the Fermi surface are at 300 K, without spin–orbit coupling. The plasma frequency is Drude's, unscreened. All electrons are taken to have one mean free path λ, which isn't calculated. Correlations that make electrons heavier are left out."], "structure": {"cell": {"a": 3.756, "b": 3.897, "c": 10.077}, "sites": [["Hf", "1a", 0, 0, 0], ["Hf", "1b", 0, 0.5, 0.5007], ["Hf", "1c", 0.5, 0, 0.2882], ["Hf", "1d", 0.5, 0.5, 0.7877], ["Zn", "1a", 0, 0, 0.7244], ["Ga", "1b", 0, 0.5, 0.2258], ["Ga", "1c", 0.5, 0, 0.5643], ["Ga", "1d", 0.5, 0.5, 0.0631]], "relaxed_in": "r²SCAN", "starting_structure": "a calculated one from the Alexandria database"}, "values": {"plasma_frequency_eV": 4.1, "rms_fermi_velocity_1e5_m_per_s": 4.8, "resistivity_times_mean_free_path_1e-16_ohm_m2": 14.4, "lowest_plasma_frequency_eV": 2.97, "highest_plasma_frequency_eV": 5.53, "resistivity_times_mean_free_path_along_best_axis_1e-16_ohm_m2": 7.67, "resistivity_times_mean_free_path_along_worst_axis_1e-16_ohm_m2": 28.3}, "ground_state": {"method": "r²SCAN", "program": "dft", "energy_above_hull_meV_per_atom": 26, "magnetic_order": "none"}, "notes_on_the_results": {"notes": ["The plasma frequency is 5.53 eV along a, 3.31 along c and 2.97 along b, with a root mean square of 4.10. On their own k-mesh, these sums have 0.51 states per eV and atom at the Fermi level.", "The resistivity times λ is 7.67 × 10⁻¹⁶ Ω m² along a, 23.6 along c and 28.3 along b, with a harmonic mean of 14.4."]}, "run_times": {"this_property": ["r²SCAN single point with band energies (8 atoms, 288 k-points, bands at 100 k-points): 32 s on 4 vCPUs (AMD EPYC).", "r²SCAN single point with band energies, 4 runs (8 atoms, 288 k-points): from 18 s (bands at 252 k-points) to 28 s (bands at 637 k-points) on 16 vCPUs (AMD EPYC), summing to 1.7 min.", "BoltzTraP2, band interpolation and Boltzmann transport, 3 runs (8 atoms, 7 bands): from 5 s (100 irreducible k-points) to 5 s (637 irreducible k-points) on 4 vCPUs (AMD EPYC), summing to 15 s.", "Together these used 30 vCPU-minutes."]}}